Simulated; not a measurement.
{"formula": "MnSiF6", "space_group": "R-3", "property": "surface energy and band edges", "of": {"face": "(0 1 -1 2)", "termination": "F, with 2 F at 1.17 Å beneath it as cut"}, "method": {"name": "r²SCAN+U (U = 1.7 eV on Mn) on a slab, with HSE06 for the band edges that are marked so", "program": "dft", "known_error": "Magnets with a gap are untested, and on ten faces of other crystals ionisation energies were on average 0.8 eV too low in r²SCAN and 0.4 eV off in HSE06, and up to 1.7 and 1.1 too low. No slab in those tests had a U."}, "notes": ["The slab was started in the crystal's magnetic order, and no other was tried at the face.", "The band edges are the crystal's own, and leave out the face's states in the gap.", "The moments are sizes, for each element's outermost atoms, however deep those lie. Each is within a sphere whose radius is about 0.4 of its atom's shortest bond, so a change in that bond at the face changes the value by that alone.", "The cut breaks 7.6 Mn–F (2.12 Å) bonds per nm², for the two new faces together.", "With a U, the d or f electrons at a face may have several states, and no other was sought.", "The slab is bare and stoichiometric. A learned potential (PET-OMat) chose its cut and starting positions, from which r²SCAN+U relaxed it, with its middle held. A reconstruction may have been missed.", "The remaining notes are on the crystal's structure and ground state.", "In our tests on five chlorides and bromides, the gap in r²SCAN with a U was up to 1.5 eV too narrow. We have tested no fluoride, whose gap may be several eV too narrow.", "r²SCAN+U can choose the wrong magnetic order, or give one to a crystal that really has none."], "caution": "The crystal's structure or ground state is in some doubt; see the notes after the results.", "structure": {"cell": {"a": 4.994, "c": 13.263}, "sites": [["Mn", "3a", 0, 0, 0], ["Si", "3b", 0, 0, 0.5], ["F", "18f", 0.0429, 0.4062, 0.2404]], "relaxed_in": "r²SCAN+U (U = 1.7 eV on Mn)", "starting_structure": "a calculated one, made by putting other elements into a structure from the Materials Project or the Crystallography Open Database and relaxing it with the learned potential PET-OMat", "slab": {"atoms": 80, "thickness_A": 18.1, "surface_cell": {"a": 4.99, "b": 10.56, "gamma": 90.0}}}, "values": {"surface_energy_J_per_m2": 0.41, "ionisation_energy_eV": 8.44, "electron_affinity_eV": 2.69, "ionisation_energy_hse06_eV": 9.24, "electron_affinity_hse06_eV": 2.32, "gap_at_face_eV": 5.61, "empty_surface_states_below_conduction_bottom_eV": 0.14, "tensile_surface_stress_averaged_over_directions_N_per_m": 0.5, "outer_atoms_move_out_from_slab_middle_A": {"F": 0.02}, "moment_within_spheres_of_topmost_atoms_μB": {"Mn": 4.23}, "their_moment_within_spheres_in_the_crystal_μB": {"Mn": 4.3}}, "ground_state": {"method": "r²SCAN+U", "program": "dft", "energy_above_hull_meV_per_atom": 0, "magnetic_order": "antiferromagnetic", "kind_of_order_is_decided_in_this_method": false}, "notes_on_the_results": {"notes": ["The remaining notes are on the crystal's structure and ground state.", "The magnetic order is undecided, since the lowest states are too close to rank with confidence.", "The gap depends on the order: in r²SCAN+U and on the same k-points, another state, with a net moment of 5.0 μB per formula unit, has a gap that is 0.37 eV narrower."]}, "run_times": {"this_property": ["The learned potential PET-OMat, first guess at the structure, which DFT may not use (16 atoms): 10 s on 4 vCPUs (AMD EPYC).", "The learned potential PET-OMat, screening and relaxations of candidate slabs, 4 runs: from 81 s (at most 96 atoms, 1 face) to 14 min (at most 96 atoms, 10 faces) on 16 vCPUs, summing to 24 min.", "r²SCAN+U relaxation in a fixed cell, 6 runs (8 k-points, spin-polarised, cell with vacuum): from 49 s (48 atoms, 5 steps) to 2.1 min (64 atoms, 5 steps) on 16 vCPUs, summing to 10 min.", "r²SCAN+U single point (48 atoms, 10 k-points, spin-polarised, cell with vacuum): 4 s on one H100 GPU.", "r²SCAN+U single point, 9 runs (spin-polarised): from 13 s (32 atoms, 45 k-points) to 2.0 min (96 atoms, 10 k-points, cell with vacuum) on 16 vCPUs (Intel Xeon), summing to 8.1 min.", "r²SCAN+U single point (16 atoms, 100 k-points, spin-polarised): 21 s on 4 vCPUs (Intel Xeon).", "r²SCAN+U single point (16 atoms, 70 k-points, spin-polarised): 11 s on 4 vCPUs (AMD EPYC).", "r²SCAN+U single point with band energies, 3 runs (spin-polarised, cell with vacuum): from 2.5 min (80 atoms, 10 k-points, bands at 22 k-points) to 3.6 min (96 atoms, 10 k-points, bands at 22 k-points) on 16 vCPUs (Intel Xeon), summing to 8.7 min.", "r²SCAN+U single point with band energies, 2 runs (16 atoms, bands at 1 k-point, spin-polarised): 9 s (32 k-points) and 9 s (49 k-points) on 4 vCPUs (Intel Xeon).", "HSE06 single point with band energies (16 atoms, 32 k-points, bands at 1 k-point, spin-polarised): 26 s on 16 vCPUs (AMD EPYC).", "HSE06 single point, 3 runs (spin-polarised, cell with vacuum): from 3.6 min (64 atoms, 3 k-points) to 4.1 min (48 atoms, 6 k-points) on 16 vCPUs (Intel Xeon), summing to 11 min.", "Together these used 17 vCPU-hours and 4 s of an H100.", "These runs were for 3 cuts of its faces together."]}}